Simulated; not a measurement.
{"formula": "Sr2ScOsO6", "space_group": "P2_1/c", "property": "electric field gradients and quadrupole couplings", "method": {"name": "r²SCAN", "program": "dft", "known_error": "These runs use the DFT code's usual PAW data, as the ground state did."}, "notes": ["The gradients are for atoms at rest. Vzz is the tensor's principal value of largest size. A coupling is the size of eQVzz/h, for the isotope's tabulated quadrupole moment Q (Stone, IAEA, INDC(NDS)-0833, 2021). A site's number counts its element's sites in the structure's order.", "Spin–orbit coupling is left out, which can move the gradients at and beside Os. In our tests it moved some heavy elements' by next to nothing, and Bi's in Bi₂Se₃ by over half.", "We haven't compared a gradient at Os with measurement, so the known error doesn't cover it.", "The gradients are those of the magnetic state, whose order, uneven filling of the orbitals or slight distortion can give a site a gradient or an asymmetry that the structure's symmetry forbids. Where it makes a site's atoms differ, the largest is given. An NQR line leaves out the hyperfine field of that order, which would split it.", "The gradient at Os depends on how its open d shell is filled, which spin–orbit coupling, left out here, can change. In our tests on four salts of Fe with nearly degenerate d orbitals, the splittings were mostly 1.6 to 3 times too large.", "The remaining notes are on the crystal's structure and ground state.", "The magnetic orders were compared without spin–orbit coupling, which is strong on Os, and can change which is lowest.", "r²SCAN can choose the wrong magnetic order, or give one to a crystal that really has none."], "caution": "The crystal's structure or ground state is in some doubt; see the notes after the results.", "values": {"sites": {"Sr": {"Vzz_1e21_V_per_m2": -3.26, "asymmetry": 0.72, "isotope": "87Sr", "quadrupole_coupling_size_MHz": 24.0, "highest_NQR_line_MHz": 3.84}, "Sc": {"Vzz_1e21_V_per_m2": 0.29, "asymmetry": 0.44, "isotope": "45Sc", "quadrupole_coupling_size_MHz": 1.53, "highest_NQR_line_MHz": 0.322}, "Os": {"Vzz_1e21_V_per_m2": 0.81, "asymmetry": 0.46, "Vzz_axis": "at 44° to its shortest bond (to O)", "isotope": "189Os", "quadrupole_coupling_size_MHz": 16.8, "highest_NQR_line_MHz": 8.7}, "O1": {"Vzz_1e21_V_per_m2": 5.38, "asymmetry": 0.16, "isotope": "17O", "quadrupole_coupling_size_MHz": 3.33, "highest_NQR_line_MHz": 0.994}, "O2": {"Vzz_1e21_V_per_m2": 5.49, "asymmetry": 0.15, "isotope": "17O", "quadrupole_coupling_size_MHz": 3.4, "highest_NQR_line_MHz": 1.02}, "O3": {"Vzz_1e21_V_per_m2": 5.5, "asymmetry": 0.16, "isotope": "17O", "quadrupole_coupling_size_MHz": 3.41, "highest_NQR_line_MHz": 1.02}}}, "structure": {"cell": {"a": 5.665, "b": 5.646, "c": 9.781, "beta": 125.31}, "sites": [["Sr", "4e", 0.253, 0.0157, 0.7504], ["Sc", "2a", 0, 0, 0], ["Os", "2d", 0.5, 0, 0.5], ["O", "4e", 0.2079, 0.0055, 0.2575], ["O", "4e", 0.2611, 0.7202, 0.0258], ["O", "4e", 0.3064, 0.2343, 0.0258]], "relaxed_in": "r²SCAN", "starting_structure": "a calculated one from the Open Quantum Materials Database"}, "ground_state": {"method": "r²SCAN", "program": "dft", "energy_above_hull_meV_per_atom": 0, "magnetic_order": "antiferromagnetic"}, "notes_on_the_results": {"notes": ["By Löwdin's projections in the DFT code, Os's d orbitals hold 5.71 electrons, and dxy + dx²−y² − (dxz + dyz)/2 − dz² is 0.00, with z along the axis of Vzz. These counts move charge from anions to cations, so they compare only between sites with like neighbours, and to about 0.03 electron. A positive imbalance makes Vzz more positive, but uneven p orbitals, which aren't counted, often outweigh it.", "The remaining notes are on the crystal's structure and ground state.", "Without a U, the gap in r²SCAN of a compound with moments on an open d shell can be several times too narrow."]}, "run_times": {"this_property": ["r²SCAN single point with electric field gradients (20 atoms, 150 k-points, spin-polarised): 2.6 min on 4 vCPUs (Intel Xeon).", "r²SCAN single point (20 atoms, 150 k-points, spin-polarised): 55 s on 16 vCPUs (Intel Xeon).", "Together these used 25 vCPU-minutes."]}}